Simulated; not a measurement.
{"property": "capture of carriers at a defect's level", "host": "monoclinic HfO₂", "formula": "HfO2", "space_group": "P2_1/c", "defect": "C on a site of O next to In on a site of Hf", "symbol": "C_O–In_Hf", "level": "(0/-1)", "lies_on": "site 2 of O's 2 kinds (3 Hf at a mean 2.08 Å in the crystal)", "method": "Every value is calculated by DFT, and not measured, in our plane-wave PAW DFT code. Each is under its method's name: the screened hybrid HSE06; DD-r²SCAN, which is r²SCAN with a share of 1/ε∞ = 0.22 of unscreened exact exchange; the middle-range hybrid HISS; or plain r²SCAN, whose gap is too narrow. The cell has 144 sites, on r²SCAN's lattice, with one mean-value k-point and smooth cutoffs centred on 510 eV (HSE06 and HISS) and 540 eV (DD-r²SCAN and r²SCAN). Each charge's start came from a search of many sites, shapes and spins in r²SCAN and HSE06, on an earlier build. HSE06 relaxed those starts. To find two states that a downhill path joins, one charge's structure is then given the other charge and relaxed. Each method relaxed both states at those spins, and followed each along the line through the minima, with closed shells kept unpolarised. Lower electronic states were searched for at both minima's structures, and not at the other points. The points take a looser SCF tolerance than the default, which moved a test's energy by under 0.2 meV. Where the carrier leaves its orbital on the defect, the difference of the two curves is extended as a straight line. Levels have Kumagai and Oba's correction (Phys. Rev. B 89, 195205), and count from that method's own band edges. The ions beyond the cell are added, as a second vibration that a point charge displaces, to the relaxation energies, Huang–Rhys factors, light, barriers and cross-sections. Cross-sections follow Alkauskas, Yan and Van de Walle (Phys. Rev. B 90, 075202), on each method's anharmonic curves. All take HSE06's electron–phonon coupling with the bands within 26 meV of the edge, uncorrected for the cell's charge, and a point charge's Sommerfeld factor at HSE06's harmonic mean mass. That analysis is by our own code. There is no spin–orbit coupling, dispersion term, vibrational entropy or narrowing of the gap by vibrations.", "lab_check": {"result": "This kind missed most of the marks that were set before it was compared with measurements. Only its levels passed. The figures are HSE06's, mostly for Si, Ge and GaN, and no gate oxide or silicon nitride was checked.", "levels": "Passed in HSE06 and DD-r²SCAN, and missed in the other two. 55 of 57 were found, and missed by 0.13 eV on average (10% of the gap), and by up to 0.67. DD-r²SCAN's missed by 0.13, HISS's by 0.18 and r²SCAN's by 0.28. Differences within a host missed by 0.14 eV, which is 90% of their mean size, though those over 0.2 eV had the right sign in 93% of pairs. The only three in oxides (Ga₂O₃ and ZnO) were all about 0.4 eV too shallow (34 to 71% of their depth). HSE06's gaps of GaN and AlN are 8% too narrow, and the other hybrids' 5 to 16% too wide. Oxides' gaps may be further off.", "relaxation_energies": "Missed. 20 were too large by 0.17 eV on average (53% of the measured mean), as an offset and not a factor, and the other hybrids' were larger still. In GaN about 0.07 eV of that comes from how the measured ones are defined. Changes within a host were good to 28%, and those over 0.1 eV had the right sign in 96% of pairs. Ten phonon energies were 37% too low, largely as they leave out the ions beyond the cell.", "light": "Missed. All 16 energies were too low, by 0.45 eV on average (17%; DD-r²SCAN's missed by 12% and HISS's by 11%) and by up to 1.3 in ZnO, though changes over 0.2 eV within a host all had the right sign. Ten widths in GaN were within 11% on average, but their order was unreliable.", "cross_sections": "Missed badly. 30 of 44 got a value. The 16 that release under three times their relaxation energy were off by a median factor of 10, and by up to 10⁵. The other 14 were off by a median factor of about 6,000, and by up to 10¹⁰ or more, nearly all too low, as were all 7 at attractive centres.", "barriers": "Missed. The cross-sections' own had a value for only 11, which missed by 0.02 eV on average, or as much as their size. Of the 16 classical barriers on the curves, 8 were under 0.1 eV, and the rest were 0.12 to 2.3 eV. So a high barrier or a small cross-section here doesn't show that the real capture is slow."}, "known_error": "A random sample, of 69 levels of 25 defects, was repeated in HSE06 in a cell about twice as large, at one k-point. In gaps over 2 eV the levels moved by 0.3% of the gap on average, the relaxation energies by 1.5% of their mean and the barriers by 5% of theirs. In narrower gaps those were 1.3%, 7% and 27%, the last mostly in a few cases. Cross-sections typically moved under twofold, but at worst by over 10⁵ (in Ge). By the later, fuller set of those repeats, about one in nine distances between the minima, and one in seven Huang–Rhys factors, moved by 10% or more. Searching 26 crossings in all coordinates changed their barriers by about 20% of their mean, and lowered 5 by over 0.1 eV. In a small cell, VASP's HSE06 repeated 172 sums of the two relaxation energies to 0.3% of their mean in the wider gaps, and to 0.5% in the narrower. In one more it ended in another electronic state, and was 55% higher. A barrier that rests on an extended curve is rough. Searching 61 defects again, with three times the random moves, found a lower state at 7 of their 183 stable charges (4%).", "definitions": "Q is the mass-weighted distance along the straight line from the higher charge's minimum (x = 0) to the lower's (x = 1). A charge's relaxation energy is its energy at the other's structure above its own minimum. Its phonon energy is from the cell's curvature along Q about that minimum, and its Huang–Rhys factor counts the phonons in its relaxation. A barrier on the curves is the least classical energy at which the two states meet, with the carrier at its band's edge. Tunnelling or a crossing off the line can make a real activation energy far lower, and a repulsive centre's field adds to it. Marcus's is (released − λ)²/4λ, for the mean relaxation energy λ, where the two are within twofold. A capture is inverted if it releases more than the final charge's relaxation energy. Light's energies are vertical ones, between the level and that band's edge. They're given where they lie in the gap and both charges keep the carrier on the defect, and don't show that it glows. A width is at half height, for a Gaussian. It takes one vibration along the line for all those in the cell, and so is narrower than they would give wherever soft and stiff ones both take part. A cross-section is for direct capture by many phonons alone, into one final structure, and is the coefficient over √(3kT/m), with the density-of-states mass. It leaves out capture through excited or hydrogen-like states, other vibrations, Auger capture and light, so a real one can be far larger. The carrier is taken to be in its band, though many oxides trap holes by themselves. A host's atom between the sites, with an empty site beside it, has sometimes just swung aside by about 1 Å, with its bonds whole. A small v is a vacancy.", "notes_with_values_in_HSE06_unless_they_name_another_method": ["In this host HSE06 traps a hole with no defect, about 0.11 eV from its band's edge. So a defect binds one only by as much as its level is deeper than that.", "Some of these results are doubtful; see the notes after them."], "band_gap_eV": {"HSE06": 5.72, "DD-r²SCAN": 6.58, "HISS": 6.58, "r²SCAN": 4.59}, "level_above_valence_band_eV": {"HSE06": 3.25, "DD-r²SCAN": 3.5, "HISS": 3.71, "r²SCAN": 2.32}, "distance_between_the_minima_u½Å": {"HSE06": 6.4, "DD-r²SCAN": 6.3, "HISS": 6.28, "r²SCAN": 6.37}, "longest_move_of_an_atom_Å": {"HSE06": 0.86, "DD-r²SCAN": 0.84, "HISS": 0.82, "r²SCAN": 0.89}, "part_of_each_relaxation_energy_from_ions_beyond_the_cell_eV": 0.28, "states": [{"charge": 0, "net_spin_μB": 1, "structure_in_HSE06": "One C lies 0.77 Å from a 3-fold site of O, with 1 O at 1.43 Å, 1 In at 2.15 Å and 2 Hf at 2.29 to 2.30 Å. One In lies on a 7-fold site of Hf, with 6 O at 2.13 to 2.57 Å and 1 C at 2.15 Å. Those two atoms are 2.15 Å apart. Of the host's other atoms, these have drawn apart: Hf–O from 2.14 to 2.95 Å.", "relaxation_energy_eV": {"HSE06": 2.09, "DD-r²SCAN": 1.9, "HISS": 2.09, "r²SCAN": 1.7}, "phonon_energy_meV": {"HSE06": 81, "DD-r²SCAN": 78, "HISS": 83, "r²SCAN": 75}, "Huang_Rhys_factor": {"HSE06": 26.0, "DD-r²SCAN": 24.0, "HISS": 25.0, "r²SCAN": 22.0}}, {"charge": -1, "net_spin_μB": 2, "structure_in_HSE06": "One C lies on a 3-fold site of O, with 1 In at 2.09 Å, 2 Hf at 2.20 to 2.33 Å and 3 O at 2.68 to 2.84 Å. One In lies on a 7-fold site of Hf, with 1 C at 2.09 Å and 6 O at 2.12 to 2.59 Å. Those two atoms are 2.09 Å apart.", "relaxation_is_a_rough_one_from_an_extended_curve_in": "HSE06, DD-r²SCAN, HISS and r²SCAN", "relaxation_energy_eV": {"HSE06": 4.3, "DD-r²SCAN": 4.62, "HISS": 4.9, "r²SCAN": 4.07}, "phonon_energy_meV": {"HSE06": 34, "DD-r²SCAN": 35, "HISS": 36, "r²SCAN": 33}, "Huang_Rhys_factor": {"HSE06": 120.0, "DD-r²SCAN": 130.0, "HISS": 130.0, "r²SCAN": 120.0}}], "electron_capture": {"reaction": "C_O–In_Hf(0) + e⁻ → C_O–In_Hf(-1)", "centre": "neutral", "energy_released_eV": {"HSE06": 2.47, "DD-r²SCAN": 3.08, "HISS": 2.87, "r²SCAN": 2.27}, "barrier_rests_on_an_extended_curve_in": "HSE06, DD-r²SCAN, HISS and r²SCAN", "absorbed_light_that_frees_the_carrier_eV": {"HSE06": 4.56, "DD-r²SCAN": 4.98, "HISS": 4.96, "r²SCAN": 3.97}, "direct_multiphonon_cross_section_at_300_K_cm²": {"HSE06": 1.1e-21, "DD-r²SCAN": 5e-19, "HISS": 1.3e-21, "r²SCAN": 1.9e-21}, "its_range_among_the_hybrids_in_decades": 2.7, "in_HSE06": {"coupling_eV_per_u½Å": 0.014, "coupling_taken_at": "C_O–In_Hf(-1)", "Sommerfeld_factor_at_300_K": 1.0, "coefficient_at_300_K_cm³_per_s": 9.9e-15, "cross_section_cm²": {"150 K": "under 1e-24", "450 K": 9.6e-20}, "its_activation_energy_near_300_K_eV": 0.32}}, "hole_capture": {"reaction": "C_O–In_Hf(-1) + h⁺ → C_O–In_Hf(0)", "centre": "attractive", "energy_released_eV": {"HSE06": 3.25, "DD-r²SCAN": 3.5, "HISS": 3.71, "r²SCAN": 2.32}, "barrier_on_the_curves_eV": {"HSE06": "not found, as the level stops moving", "DD-r²SCAN": "not found, as the level stops moving", "HISS": "not found, as the level stops moving", "r²SCAN": "not found, as the level stops moving"}, "emitted_light_eV": {"HSE06": 1.16, "DD-r²SCAN": 1.6, "HISS": 1.62, "r²SCAN": 0.62}, "no_cross_section": "The curves give none."}, "agreement_between_methods": {"the_level_lies": {"in the gap's upper half": "HSE06, DD-r²SCAN, HISS and r²SCAN"}, "the_electron's_capture_is": {"not inverted": "HSE06, DD-r²SCAN, HISS and r²SCAN"}, "the_hole's_capture_is": {"inverted": "HSE06, DD-r²SCAN, HISS and r²SCAN"}, "range_of_λ_among_the_hybrids_as_percent_of_its_mean": 9}, "atoms_in_HSE06": {"orbital_that_takes_the_carrier": "By Löwdin's projections at x = 0.5 and one k-point, which can make like atoms differ, it has 60% on C1 (mostly p), 16% on O1 (mostly p) and 6% on Hf1 (mostly d), and 1% on the half of the atoms that is furthest from the defect.", "bonds_and_near_distances_that_change_most_Å_from_0_to_-1": ["O1–C1 1.431 → 2.911", "Hf3–C1 2.996 → 3.810", "Hf4–O1 2.945 → 2.153", "Hf2–O10 2.101 → 2.237", "Hf3–O1 2.168 → 2.051", "Hf4–O11 2.031 → 2.133"], "columns": "atom | place at x = 0, in Å from the defect's middle | move to x = 1, in Å | moments at x = 0 and 1, in μB | Bader charges likewise", "nearest_atoms": ["C1 | 0.70 0.56 -0.60 | -0.34 0.48 0.62 | 0.54 1.26 | -0.43 -1.04", "In1 | -0.70 -0.56 0.60 | -0.08 -0.04 0.06 | 0.02 0.07 | 1.86 1.87", "O1 | 0.80 0.21 -1.99 | 0.04 0.04 -0.75 | 0.09 0.03 | -1.28 -1.36", "O2 | 0.99 -1.77 1.07 | 0.04 0.14 -0.09 | 0.01 0.02 | -1.34 -1.34", "O3 | -1.48 -1.95 -0.89 | -0.01 0.02 0.02 | 0.00 0.00 | -1.38 -1.39", "O4 | 0.09 0.32 2.48 | -0.11 -0.15 0.21 | 0.00 0.04 | -1.35 -1.34", "O5 | -1.89 -2.02 1.80 | -0.02 -0.02 0.01 | 0.00 0.00 | -1.38 -1.39", "Hf1 | 2.16 2.18 0.09 | 0.05 0.04 0.05 | 0.05 0.13 | 2.67 2.67", "O6 | -2.36 0.69 1.58 | -0.05 0.02 0.04 | 0.00 0.01 | -1.40 -1.40", "Hf2 | -0.45 1.91 -2.08 | 0.10 -0.14 0.00 | 0.12 0.18 | 2.68 2.71", "O7 | -1.99 0.76 -1.19 | -0.01 -0.03 -0.02 | 0.03 0.04 | -1.39 -1.39", "O8 | 3.31 0.61 -1.06 | -0.09 0.02 0.00 | 0.03 0.01 | -1.39 -1.41", "O9 | 1.36 2.87 -1.76 | 0.04 -0.03 0.01 | 0.01 0.01 | -1.37 -1.36", "Hf3 | 2.63 -0.89 -2.38 | -0.07 0.04 -0.08 | 0.02 0.01 | 2.76 2.77", "O10 | -1.41 3.30 -0.83 | 0.01 0.01 -0.01 | 0.01 0.02 | -1.40 -1.41", "Hf4 | 0.05 -0.49 -4.75 | 0.06 0.07 0.10 | 0.00 0.00 | 2.75 2.77", "O11 | -0.56 -1.90 -6.08 | 0.02 0.01 0.03 | 0.00 0.00 | -1.39 -1.41"]}, "curves_in_HSE06": {"columns": "x | Q in u½Å | the cell's energy in eV above its own minimum, of C_O–In_Hf(0) | of C_O–In_Hf(-1). Brackets mark a point that the curve leaves out, as one charge's electrons are changing their state there or before it, and a dash one that wasn't obtained.", "points": ["-0.23 | -1.47 | 2.674 | (5.290)", "-0.19 | -1.18 | 1.453 | (4.071)", "-0.13 | -0.85 | 0.616 | (3.235)", "-0.11 | -0.69 | 0.367 | (2.986)", "0.00 | 0.00 | 0.000 | (2.620)", "0.12 | 0.80 | 0.234 | (2.850)", "0.25 | 1.60 | 0.653 | 2.469", "0.38 | 2.40 | 1.050 | 1.761", "0.50 | 3.20 | 1.362 | 1.139", "0.62 | 4.00 | 1.578 | 0.655", "0.75 | 4.80 | 1.686 | 0.303", "0.88 | 5.60 | 1.733 | 0.080", "1.00 | 6.40 | 1.805 | 0.000", "1.17 | 7.47 | 2.065 | 0.172", "1.31 | 8.37 | 2.536 | 0.638", "1.44 | 9.21 | (3.299) | 1.443", "1.56 | 10.01 | (4.432) | 2.650"]}, "host_crystal": {"primitive_cell_Å": ["5.1136 0.0000 -0.0068", "0.0000 5.1816 0.0000", "-0.8647 0.0000 5.2237"], "supercell_matrix": [[-1, 2, -1], [1, 2, 1], [2, -1, -1]], "nearest_image_Å": 12.4, "means_over_directions_in_r²SCAN": {"optical_permittivity": 4.55, "static_permittivity": 17.6, "mean_longitudinal_optical_phonon_meV": 83}, "masses_of_one_band_and_valley_in_HSE06": {"electron": {"density_of_states": 1.6, "harmonic_mean": 1.3}, "hole": {"density_of_states": 3.1, "harmonic_mean": 2.7}}}, "notes_on_the_results": {"notes_with_values_in_HSE06_unless_they_name_another_method": ["This C_O–In_Hf(0) lies 0.18 eV above the lowest that was found at that charge, and so is metastable. The level between the two charges' lowest states is at 3.43 eV from the valence band's edge.", "At the other charge's structure C_O–In_Hf(0) has a lower electronic state than the one whose values are given: by 0.21 eV in HSE06 (net spin 3 μB), 0.24 eV in DD-r²SCAN (net spin 3 μB) and 0.23 eV in HISS (net spin 3 μB).", "C_O–In_Hf(-1) is never the lowest charge (a negative U), by at least 0.14 eV: 0 and -3 are equal at 3.29 eV from the valence band's edge, though their lowest states and its own aren't all on one kind of site.", "In the search for starts C_O–In_Hf(-1) had another spin within 0.1 eV, so its spin is undecided.", "In HSE06, DD-r²SCAN, HISS and r²SCAN the level stops moving along the line before it reaches the valence band. An excited state, which an extended curve may follow, or other motions could still take it there, so this doesn't show that holes are captured slowly.", "In HSE06, DD-r²SCAN, HISS and r²SCAN an atom moves by over 0.6 Å, so one straight vibration describes the change only roughly."]}, "run_times": ["HSE06 relaxation and search for lower electronic states in our DFT code, 4 runs (144 atoms): 42 to 80 s each on one H100.", "HSE06 in our DFT code: both charges' relaxations, the points of both curves, and the searches for lower electronic states (144 atoms): 467 s on one H100.", "HSE06 relaxation of the perfect supercell, and band edges in the primitive cell, in our DFT code (144 atoms): 19 s on one H200.", "HSE06 electron–phonon couplings with the band edges in our DFT code (144 atoms): 133 s on one H100.", "DD-r²SCAN in our DFT code: both charges' relaxations, the points of both curves, and the searches for lower electronic states (144 atoms): 579 s on one H100.", "DD-r²SCAN relaxation of the perfect supercell, and band edges in the primitive cell, in our DFT code (144 atoms): 17 s on one H200.", "HISS in our DFT code: both charges' relaxations, the points of both curves, and the searches for lower electronic states (144 atoms): 570 s on one H100.", "HISS relaxation of the perfect supercell, and band edges in the primitive cell, in our DFT code (144 atoms): 49 s on one H200.", "r²SCAN in our DFT code: both charges' relaxations, the points of both curves, and the searches for lower electronic states (144 atoms): 2,707 s on 32 vCPUs (AMD EPYC 9755).", "r²SCAN relaxation of the perfect supercell, and band edges in the primitive cell, in our DFT code (144 atoms): 20 s on 32 vCPUs (AMD EPYC)."]}